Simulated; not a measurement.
{"formula": "Sc6Pd5Sn", "space_group": "Cmmm", "property": "orbital make-up of the electronic states", "method": {"name": "r²SCAN, with Löwdin's projections of the states", "program": "our DFT code", "known_error": "In our tests on 61 crystals, our DFT code and VASP agreed within 0.05 eV on a centre and 1 point on a share nine times in ten, but another choice of orbitals often changes a share by 10 to 60% of itself, and typically moves a centre by 0.1 eV, or by 0.3 for an early metal's d and 0.7 for a metal's p."}, "notes": ["Our DFT code projects the states on free atoms' orbitals, made orthogonal by Löwdin's method, and our own script averages over energy, so counts and shares are approximate.", "A shell's centre is the mean energy of the middle 80% of its filled states, over all its element's atoms, and its marks are the means around their 10% and 90% points. Its count includes its share of the bonds, so a formally empty shell has one too.", "Energies are from the Fermi level, and states are counted down to −12 eV, or −17 for Sc 3d, Sn 5s and Sn 5p. A shell may have gaps between its marks, so its centre is a mean and needn't be a level. Weight in a distant band can pull a mark far out, and the centre too.", "Densities of states are of both spins, and are converged to about 5%, except beside narrow peaks and in dips. Those at the Fermi level are averaged over about 0.1 eV, so beside a steep edge they take in its tail.", "The rest of the states lies in shells that aren't named, such as most elements' outer s, or in no orbital, as between the atoms. Most metals' empty p shells aren't projected on, so their neighbours' counts and shares take in part of that weight.", "The d shell of Sc is wide enough to take in part of the neighbours' states, so its weight in the filled states and at the Fermi level can be too high.", "These states are calculated without spin–orbit coupling, which would split Sn 5p."], "structure": {"cell": {"a": 4.726, "b": 14.188, "c": 6.675}, "sites": [["Sc", "4k", 0, 0, 0.2347], ["Sc", "8n", 0, 0.3272, 0.2456], ["Pd", "2b", 0.5, 0, 0], ["Pd", "4i", 0, 0.166, 0], ["Pd", "4j", 0, 0.1577, 0.5], ["Sn", "2c", 0.5, 0, 0.5]], "relaxed_in": "r²SCAN", "starting_structure": "a calculated one from the Alexandria database"}, "values": {"filled_shells": {"Sc 3d": {"electrons_per_atom": 1.8, "centre_eV": -2.3, "lower_mark_eV": -4.4, "upper_mark_eV": -0.3}, "Pd 4d": {"electrons_per_atom": 9.3, "centre_eV": -3.56, "lower_mark_eV": -4.4, "upper_mark_eV": -2.4}, "Sn 5s": {"electrons_per_atom": 1.4, "centre_eV": -8.01, "lower_mark_eV": -8.9, "upper_mark_eV": -3.0}, "Sn 5p": {"electrons_per_atom": 3.4, "centre_eV": -2.92, "lower_mark_eV": -5.0, "upper_mark_eV": -0.6}}, "states_at_the_fermi_level_per_eV_per_atom": 0.63, "mean_states_per_eV_per_atom_in_ranges_from_the_fermi_level": {"−1.5 to 0 eV": 0.53, "−0.3 to 0 eV": 0.61, "0 to 0.3 eV": 0.57, "0 to 1.5 eV": 1.09}, "shares_at_the_fermi_level_percent": {"Sc 3d": 56, "Pd 4d": 14, "Sn 5p": 6, "the rest": 23}, "states_at_the_fermi_level_per_eV_per_atom_of_its_element": {"Sc 3d": 0.71, "Pd 4d": 0.22, "Sn 5s": 0.037, "Sn 5p": 0.43}}, "ground_state": {"method": "r²SCAN", "program": "our DFT code", "energy_above_hull_meV_per_atom": 35, "magnetic_order": "none"}, "notes_on_the_results": {"notes": ["Within 1.5 eV of the Fermi level the density of states, per eV and atom and averaged over about 0.1 eV, is highest (1.51) at +1.00 eV. Within 1.5 eV of the Fermi level it is lowest (0.42) at −1.15 eV."]}, "run_times": {"this_property": ["Our DFT code, r²SCAN single point with density of states (12 atoms, 384 k-points, 2,250-point k-mesh for the density of states): 57 s on 16 vCPUs (AMD EPYC)."]}}